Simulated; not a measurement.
{"material": "amorphous SiO₂/largely crystalline HfO₂ with an oxide layer of 75% Dy and 25% Gd", "family": "dipole layers between amorphous silica and largely crystalline hafnia", "design": {"dopant": "Gd", "codopant": "Dy", "share": 75}, "added_cations_1e14_per_cm2": {"Dy": 5.44, "Gd": 1.81}, "method": "Learned potentials made this structure. NEP89 quenched the two films, and PET-MAD relaxed them, and then, with every mass set to 25 u, melted the middle of the stack at 5000 K, held it at 3200 K for 4.5 ps, cooled it to 1400 K in 9 ps and then to 100 K, and relaxed it. r²SCAN in VASP at 420 eV (PAW, Γ point, dipole correction) then relaxed it for up to 12 steps, towards 0.12 eV/Å. Atoms tagged 0 stayed where the potentials put them, and those tagged 2 moved as one body. A threshold shift is the vacuum step of a blank, which is the same stack with a layer of HfO₂, less this stack's. The learned potential is poor for open 4f shells, so it melted Y in place of Dy, and only the DFT relaxation tells the two apart. There Dy is trivalent, with its 4f electrons held in the core, so their levels are left out of the gap. The learned potential is poor for open 4f shells, so it melted Y in place of Gd, and only the DFT relaxation tells the two apart. There Gd is trivalent, with its 4f electrons held in the core, so their levels are left out of the gap. Our DFT code has no PAW file of Eu, Gd or Yb with 4f in the core, so VASP calculated these cells. The undoped ones are our DFT code's.", "check_against_measurements": "This method missed its check: for six elements, differences between mean shifts were 0.32 V off, where 0.25 was allowed and predicting no change gives 0.44. That supports a large change's direction, and not its size. The other quantities are unchecked. Measured with Dy alone, in other stacks: about −0.25 V from a 1 nm cap, of which an unknown share reached the interface (Van Elshocht et al., Journal of Vacuum Science and Technology B 27, 209, 2009). Measured with Gd alone, in other stacks: about −0.35 V from a cap of unknown dose, though +0.11 V without the gate's silicon overlayer (Caraveo-Frescas et al., Applied Physics Letters, 2012).", "limits": "There is no silicon channel, gate metal or fixed charge, and the layer was put at the interface by hand. The potentials have no explicit long-range electrostatics. PET-MAD's energies favour large dipoles more than r²SCAN's do, so it probably exaggerates differences between layers. The slab's free faces can set its gap. The melt's height is fixed by an assumed volume for each oxide, which the added thickness mostly repeats.", "note": "This is one small glass. Its step scatters from glass to glass by 0.6 to 1.2 V, depending on the layer, so only the mean of many is a prediction. A state's shares are of its weight inside VASP's PAW spheres, and another division would give other shares.", "caution": "Some of these results are doubtful; see the notes after them.", "zero_of_the_shifts": "The blank only adds HfO₂ to HfO₂, which should shift nothing, yet its vacuum step lies 0.26 ± 0.05 V from that of the stack with no layer, for an unknown cause. So the zero of these shifts is unsure by about that much, and those from the blank were mostly more negative than the measured ones.", "threshold_shift_of_all_cells_V": {"mean": -0.451, "standard_error": 0.075, "cells": 128, "mean_from_the_stack_with_no_layer": -0.186}, "r2SCAN": {"vacuum_step_hafnia_less_silica_eV": -0.847, "slab_gap_eV": 4.192, "highest_filled_state_shares": {"O": 0.94, "Si": 0.01, "Hf": 0.01, "Dy": 0.04, "Gd": 0.0}, "lowest_empty_state_shares": {"O": 0.13, "Si": 0.0, "Hf": 0.85, "Dy": 0.01, "Gd": 0.01}, "threshold_shift_V": 0.393, "largest_force_left_eV_per_angstrom": 0.15, "dopants": {"Dy": {"effective_coordination_number": 5.2, "oxygen_bond_angstrom": 2.254, "share_of_its_oxygens_on_Si": 0.58, "share_of_its_oxygens_on_Hf": 0.46}, "Gd": {"effective_coordination_number": 4.52, "oxygen_bond_angstrom": 2.23, "share_of_its_oxygens_on_Si": 0.7, "share_of_its_oxygens_on_Hf": 0.3}}, "Si_O_Si_bridges": 39, "oxygens_on_one_Si": 18, "O_O_bonds": 0}, "structure_from_the_learned_potentials": {"cell_angstrom": [10.5, 10.5, 30.0], "elements": "O O Si Si Si O O O Si O O Si O O Si O Si O Si Si O O O O O Si O Si O O O O Si O Si Si O O Si O O O O Si O O O O O O Si O O Si O O O O O O Si O Si O Si Si O O O Si Si O O O O O O O Hf O O Hf O Hf O Hf Hf O Hf O Hf Hf O O Hf O O O Hf O O O O O O Hf O O Hf O O Hf O O Hf O Hf O Hf O Hf Hf Hf O Hf O Hf O O O Hf O O O O O O O O O Hf O O Hf O O Dy O O O Dy O O O Dy Dy O O O Gd Gd Dy O Dy", "tags": "11100011100110011011101000011110000000100010011110101111001111101011100022111121112122111221121122212221122111211111211112212211121212112211111211111111111111111111", "positions_angstrom": [[6.564, 8.849, 10.5], [0.4, 1.041, 10.434], [1.114, 6.234, 11.573], [5.177, 0.056, 7.229], [10.236, 8.836, 7.615], [8.065, 0.122, 8.928], [8.817, 0.693, 15.734], [2.198, 9.587, 10.209], [7.496, 0.444, 16.668], [1.141, 4.42, 8.008], [4.697, 5.555, 6.048], [0.659, 3.315, 17.488], [10.012, 9.997, 12.447], [2.021, 5.082, 5.644], [1.091, 3.98, 6.442], [1.885, 5.248, 12.538], [2.948, 0.746, 13.121], [6.965, 6.523, 7.192], [1.085, 10.478, 9.448], [4.73, 4.316, 9.74], [1.268, 6.247, 9.961], [5.476, 10.496, 8.792], [8.309, 6.667, 9.669], [4.266, 1.364, 6.83], [8.49, 2.088, 7.199], [3.159, 6.142, 6.174], [2.283, 10.496, 5.858], [6.712, 10.247, 9.811], [9.463, 2.044, 12.504], [2.803, 6.45, 15.98], [5.324, 5.154, 11.033], [9.384, 10.019, 6.819], [2.674, 8.983, 6.372], [4.204, 9.258, 6.95], [2.622, 1.268, 6.842], [8.585, 3.684, 6.856], [8.774, 4.814, 8.036], [2.877, 6.382, 7.761], [5.418, 1.926, 11.416], [6.706, 0.15, 6.623], [2.934, 7.616, 5.49], [1.292, 8.655, 7.204], [10.016, 6.159, 11.83], [8.154, 0.487, 7.35], [1.854, 2.555, 6.264], [1.497, 1.344, 12.801], [3.171, 4.573, 9.61], [6.271, 0.393, 15.611], [6.26, 2.96, 12.419], [9.471, 7.399, 7.422], [5.451, 4.634, 14.947], [7.084, 4.106, 6.265], [7.821, 4.874, 11.578], [0.029, 0.958, 12.051], [6.506, 0.829, 11.048], [5.91, 5.337, 13.504], [10.009, 3.853, 6.009], [5.543, 4.683, 8.412], [4.137, 1.449, 12.26], [7.918, 7.406, 12.251], [8.507, 6.327, 11.241], [6.355, 3.321, 15.214], [2.615, 8.67, 11.466], [2.164, 1.002, 8.402], [6.364, 4.563, 12.139], [2.068, 5.464, 8.825], [0.649, 4.665, 16.602], [4.972, 2.765, 10.119], [7.338, 1.679, 17.731], [8.352, 6.4, 8.054], [6.032, 5.204, 6.938], [10.206, 9.215, 9.196], [9.412, 3.436, 22.865], [1.906, 10.297, 22.246], [2.178, 1.972, 20.757], [0.144, 6.306, 18.733], [5.223, 6.609, 18.909], [2.249, 0.124, 19.235], [3.349, 8.697, 22.695], [5.162, 8.34, 14.16], [7.563, 3.956, 20.209], [9.111, 5.599, 15.577], [9.991, 8.781, 24.51], [5.968, 3.694, 21.744], [1.937, 1.702, 24.171], [3.118, 1.661, 22.508], [6.117, 7.542, 20.437], [5.096, 5.744, 21.644], [3.594, 9.154, 18.609], [4.166, 3.479, 22.661], [8.723, 1.518, 22.66], [0.697, 0.168, 20.5], [9.09, 4.098, 14.426], [6.847, 4.853, 23.406], [6.051, 0.038, 21.514], [4.254, 3.691, 17.959], [9.803, 7.131, 22.624], [7.249, 7.844, 24.436], [5.974, 6.717, 23.485], [9.92, 3.461, 18.641], [9.917, 10.272, 22.37], [1.542, 3.653, 22.372], [2.018, 8.749, 24.325], [6.841, 2.334, 22.765], [2.039, 9.026, 17.129], [0.663, 7.023, 24.085], [1.76, 6.913, 22.386], [1.82, 3.262, 18.655], [4.129, 5.732, 17.584], [2.331, 5.158, 20.634], [1.929, 5.128, 24.394], [3.556, 2.06, 19.115], [8.256, 5.128, 17.273], [0.159, 8.705, 20.14], [8.871, 8.888, 19.0], [5.557, 5.819, 16.076], [8.756, 5.341, 22.626], [0.794, 2.029, 16.59], [0.872, 3.658, 20.47], [4.544, 8.512, 16.958], [1.449, 6.984, 20.272], [3.06, 5.274, 22.686], [0.549, 3.485, 24.066], [0.935, 9.18, 14.833], [8.419, 8.64, 23.031], [9.933, 1.52, 24.353], [1.071, 7.194, 17.02], [9.964, 5.128, 20.906], [10.088, 1.963, 20.873], [7.416, 10.434, 23.029], [8.464, 2.052, 19.31], [9.953, 5.311, 24.406], [2.99, 8.315, 20.675], [5.433, 8.489, 22.248], [7.449, 6.87, 21.978], [2.594, 6.979, 18.518], [3.979, 6.864, 23.746], [4.344, 0.121, 22.933], [7.646, 9.088, 20.794], [0.338, 6.556, 15.066], [8.785, 5.367, 19.108], [4.874, 1.882, 20.705], [5.267, 9.415, 19.86], [0.725, 10.37, 23.959], [9.688, 0.352, 18.886], [3.789, 7.666, 11.194], [3.194, 8.855, 15.118], [1.343, 7.799, 12.072], [7.529, 9.525, 17.491], [4.184, 0.762, 17.798], [6.392, 8.089, 15.888], [7.581, 1.135, 20.716], [9.955, 8.425, 17.333], [3.348, 0.724, 14.7], [9.923, 8.203, 13.521], [8.171, 2.26, 14.118], [8.223, 7.264, 14.973], [2.999, 9.645, 12.741], [7.847, 7.105, 19.257], [1.879, 4.89, 14.642], [5.725, 7.788, 12.124], [0.326, 10.392, 16.49], [3.93, 4.014, 14.977], [4.728, 1.923, 16.003]]}, "structure_after_r2SCAN": {"cell_angstrom": [10.5, 10.5, 30.0], "elements": "O O Si Si Si O O O Si O O Si O O Si O Si O Si Si O O O O O Si O Si O O O O Si O Si Si O O Si O O O O Si O O O O O O Si O O Si O O O O O O Si O Si O Si Si O O O Si Si O O O O O O O Hf O O Hf O Hf O Hf Hf O Hf O Hf Hf O O Hf O O O Hf O O O O O O Hf O O Hf O O Hf O O Hf O Hf O Hf O Hf Hf Hf O Hf O Hf O O O Hf O O O O O O O O O Hf O O Hf O O Dy O O O Dy O O O Dy Dy O O O Gd Gd Dy O Dy", "tags": "11100011100110011011101000011110000000100010011110101111001111101011100022111121112122111221121122212221122111211111211112212211121212112211111211111111111111111111", "positions_angstrom": [[6.601, 8.866, 10.485], [0.411, 1.065, 10.426], [1.134, 6.306, 11.518], [5.177, 0.056, 7.229], [10.236, 8.836, 7.615], [8.065, 0.122, 8.928], [8.984, 0.972, 15.602], [2.22, 9.614, 10.2], [7.63, 0.772, 16.503], [1.141, 4.42, 8.008], [4.697, 5.555, 6.048], [0.692, 3.711, 17.38], [10.112, 10.222, 12.621], [2.021, 5.082, 5.644], [1.091, 3.98, 6.442], [1.979, 5.37, 12.467], [2.919, 0.909, 13.102], [6.965, 6.523, 7.192], [1.093, 10.494, 9.446], [4.708, 4.309, 9.714], [1.324, 6.347, 9.912], [5.476, 10.496, 8.792], [8.302, 6.688, 9.653], [4.266, 1.364, 6.83], [8.49, 2.088, 7.199], [3.159, 6.142, 6.174], [2.283, 10.496, 5.858], [6.715, 10.273, 9.814], [9.426, 2.229, 12.356], [2.864, 6.793, 15.808], [5.263, 5.178, 10.988], [9.384, 10.019, 6.819], [2.674, 8.983, 6.372], [4.204, 9.258, 6.95], [2.622, 1.268, 6.842], [8.585, 3.684, 6.856], [8.774, 4.814, 8.036], [2.877, 6.382, 7.761], [5.436, 1.976, 11.405], [6.706, 0.15, 6.623], [2.934, 7.616, 5.49], [1.292, 8.655, 7.204], [10.06, 6.054, 11.722], [8.154, 0.487, 7.35], [1.854, 2.555, 6.264], [1.504, 1.59, 12.771], [3.145, 4.534, 9.59], [6.453, 0.856, 15.384], [6.229, 3.059, 12.404], [9.471, 7.399, 7.422], [5.484, 4.902, 14.918], [7.084, 4.106, 6.265], [7.768, 4.995, 11.599], [0.041, 1.148, 12.035], [6.517, 0.864, 11.054], [5.877, 5.542, 13.423], [10.009, 3.853, 6.009], [5.543, 4.683, 8.412], [4.152, 1.519, 12.245], [8.101, 7.536, 12.211], [8.561, 6.378, 11.217], [6.442, 3.639, 15.166], [2.593, 8.763, 11.514], [2.164, 1.002, 8.402], [6.305, 4.664, 12.106], [2.068, 5.464, 8.825], [0.611, 5.07, 16.528], [4.993, 2.765, 10.081], [7.476, 2.02, 17.55], [8.352, 6.4, 8.054], [6.032, 5.204, 6.938], [10.206, 9.215, 9.196], [9.475, 3.907, 22.661], [1.969, 10.767, 22.042], [2.206, 2.432, 20.579], [0.058, 6.87, 18.529], [5.271, 6.985, 18.794], [2.279, 0.62, 19.032], [3.412, 9.168, 22.49], [5.41, 8.63, 14.212], [7.626, 4.484, 20.142], [9.192, 5.744, 15.494], [10.053, 9.251, 24.305], [6.06, 4.183, 21.617], [2.0, 2.172, 23.967], [3.18, 2.131, 22.304], [6.185, 7.998, 20.252], [5.151, 6.218, 21.482], [3.689, 9.668, 18.469], [4.229, 3.949, 22.457], [8.786, 1.988, 22.456], [0.747, 0.64, 20.331], [9.214, 4.207, 14.4], [6.91, 5.324, 23.201], [6.107, 0.492, 21.338], [4.298, 4.112, 17.911], [9.866, 7.601, 22.42], [7.312, 8.314, 24.232], [6.037, 7.188, 23.28], [9.961, 3.882, 18.519], [9.98, 10.742, 22.166], [1.604, 4.123, 22.167], [2.08, 9.219, 24.121], [6.922, 2.81, 22.609], [2.196, 9.44, 17.026], [0.726, 7.494, 23.88], [1.823, 7.383, 22.182], [1.87, 3.714, 18.51], [4.114, 6.126, 17.535], [2.367, 5.622, 20.44], [1.992, 5.598, 24.19], [3.6, 2.492, 18.978], [8.245, 5.442, 17.175], [0.251, 9.176, 19.987], [8.997, 9.28, 18.85], [5.543, 6.114, 16.004], [8.819, 5.811, 22.422], [0.895, 2.457, 16.447], [0.917, 4.122, 20.308], [4.65, 8.838, 16.91], [1.48, 7.433, 20.047], [3.123, 5.744, 22.481], [0.612, 3.956, 23.861], [1.055, 9.117, 14.936], [8.482, 9.11, 22.827], [9.995, 1.991, 24.149], [1.1, 7.683, 16.714], [10.047, 5.613, 20.71], [10.132, 2.421, 20.702], [7.479, 10.904, 22.825], [8.538, 2.456, 19.135], [10.016, 5.782, 24.202], [3.045, 8.778, 20.442], [5.496, 8.959, 22.043], [7.511, 7.338, 21.785], [2.55, 7.3, 18.305], [4.041, 7.334, 23.542], [4.407, 0.592, 22.728], [7.755, 9.536, 20.615], [0.353, 6.736, 14.867], [8.811, 5.83, 18.961], [4.871, 2.265, 20.563], [5.373, 9.853, 19.683], [0.787, 10.841, 23.755], [9.72, 0.778, 18.773], [3.81, 7.781, 11.39], [3.39, 9.022, 15.073], [1.272, 7.89, 12.012], [7.591, 9.866, 17.329], [4.3, 1.155, 17.707], [6.551, 8.221, 15.994], [7.594, 1.624, 20.537], [10.061, 8.974, 17.16], [3.313, 0.927, 14.684], [9.934, 8.326, 13.491], [8.174, 2.444, 14.019], [8.296, 7.431, 14.932], [2.889, 9.799, 12.767], [7.857, 7.566, 19.015], [1.925, 5.076, 14.579], [5.827, 7.881, 12.213], [0.531, 10.778, 16.278], [3.99, 4.223, 14.917], [4.803, 2.177, 15.848]]}, "notes_on_the_results": {"known_limit": "Where our DFT code holds a lanthanide's 4f shell in the core, it uses pslibrary's PAW files with an added f projector. That projector was set by agreement with VASP, so a repeat in VASP isn't wholly independent. "}, "run_times": ["melt and quench of 2 cells with the learned potential PET-MAD, 64 runs (164 atoms): 3,601 to 6,739 s each on 4 vCPUs (AMD EPYC).", "r²SCAN relaxation in VASP, 128 runs (164 atoms): 1,107 to 6,938 s each on 16 vCPUs (AMD EPYC, Intel Xeon).", "HSE06 single point in VASP, 4 runs (164 atoms): 1,391 to 2,169 s each on 16 vCPUs (AMD EPYC, Intel Xeon)."]}